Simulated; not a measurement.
{"formula": "C4H5F2NO2", "space_group": "P2_1/c", "property": "orbital make-up of the electronic states", "method": {"name": "r²SCAN+rVV10, with Löwdin's projections of the states", "program": "our DFT code", "known_error": "In our tests on 61 crystals, our DFT code and VASP agreed within 0.05 eV on a centre and 1 point on a share nine times in ten, but another choice of orbitals often changes a share by 10 to 60% of itself, and typically moves a centre by 0.1 eV, or by 0.3 for an early metal's d and 0.7 for a metal's p."}, "notes": ["Our DFT code projects the states on free atoms' orbitals, made orthogonal by Löwdin's method, and our own script averages over energy, so counts and shares are approximate.", "A shell's centre is the mean energy of the middle 80% of its filled states, over all its element's atoms, and its marks are the means around their 10% and 90% points. Its count includes its share of the bonds, so a formally empty shell has one too.", "What a shell has below the lowest energy that is counted, as in the 2s bands of N, O and F, is left out, so its count can be short.", "Energies are from the valence-band top, and states are counted down to −12 eV. A shell may have gaps between its marks, so its centre is a mean and needn't be a level. Weight in a distant band can pull a mark far out, and the centre too.", "The shares of the highest filled and the lowest empty state are means over any states that are degenerate with them. Those within 0.3 eV can differ, since a flatter band nearby can outweigh that state.", "The rest of the states lies in shells that aren't named, such as most elements' outer s, or in no orbital, as between the atoms.", "The remaining notes are on the crystal's structure and ground state.", "In a crystal of molecules, the gap in r²SCAN+rVV10 was typically 35 to 45% narrower than by G₀W₀ in our tests."], "structure": {"cell": {"a": 9.076, "b": 5.117, "c": 10.502, "beta": 94.87}, "sites": [["C", "4e", 0.1296, 0.1715, 0.1457], ["C", "4e", 0.2329, -0.0179, 0.5117], ["C", "4e", 0.2765, 0.5128, 0.2492], ["C", "4e", 0.3443, 0.5546, 0.1248], ["H", "4e", 0.0765, 0.2159, 0.9584], ["H", "4e", 0.1677, 0.6973, 0.9997], ["H", "4e", 0.19, 0.6582, 0.2588], ["H", "4e", 0.29, 0.0157, 0.4262], ["H", "4e", 0.3608, 0.5202, 0.3292], ["O", "4e", 0.0521, 0.5226, 0.6581], ["O", "4e", 0.2137, 0.2444, 0.7495], ["N", "4e", 0.1387, 0.2039, 0.5342], ["F", "4e", 0.4026, 0.6998, 0.6214], ["F", "4e", 0.4595, 0.1177, 0.6178]], "relaxed_in": "r²SCAN+rVV10", "starting_structure": "a measured one from the Crystallography Open Database"}, "values": {"filled_shells": {"C 2p": {"electrons_per_atom": 2.2, "centre_eV": -5.59, "lower_mark_eV": -8.7, "upper_mark_eV": -2.0}, "H 1s": {"electrons_per_atom": 0.6, "centre_eV": -5.19, "lower_mark_eV": -8.5, "upper_mark_eV": -1.3}, "O 2p": {"electrons_per_atom": 4.5, "centre_eV": -3.09, "lower_mark_eV": -7.6, "upper_mark_eV": -0.5}, "N 2p": {"electrons_per_atom": 3.8, "centre_eV": -4.62, "lower_mark_eV": -9.6, "upper_mark_eV": -0.1}, "F 2p": {"electrons_per_atom": 5.3, "centre_eV": -4.93, "lower_mark_eV": -8.6, "upper_mark_eV": -2.9}}, "shares_within_0.3_eV_of_the_valence_band_top_percent": {"N 2p": 52, "O 2p": 31, "H 1s": 8, "C 2p": 6, "F 2p": 1, "the rest": 2}, "shares_within_0.3_eV_of_the_conduction_band_bottom_percent": {"C 2p": 49, "O 2p": 20, "N 2p": 11, "H 1s": 8, "the rest": 13}, "shares_of_the_highest_filled_state_percent": {"N 2p": 50, "O 2p": 37, "H 1s": 8, "C 2p": 4, "the rest": 1}, "shares_of_the_lowest_empty_state_percent": {"C 2p": 50, "O 2p": 19, "N 2p": 10, "H 1s": 8, "the rest": 13}}, "ground_state": {"method": "r²SCAN+rVV10", "program": "our DFT code", "energy_above_hull_meV_per_atom": 249, "magnetic_order": "none"}, "notes_on_the_results": {"notes": ["The remaining notes are on the crystal's structure and ground state.", "Its volume ends 9% smaller than in the measured structure from which it began. The calculation leaves out thermal and zero-point expansion."]}, "run_times": {"this_property": ["Our DFT code, r²SCAN+rVV10 single point with density of states (56 atoms, 45 k-points, 396-point k-mesh for the density of states): 70 s on 16 vCPUs (AMD EPYC)."]}}